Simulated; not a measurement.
{"formula": "Sc2TiCo5Si2", "space_group": "P4/mbm", "property": "relaxed structure and formation energy", "method": {"name": "r²SCAN", "program": "dft", "known_error": "On magnetic metals in our tests, it missed measured formation enthalpies by 0.08 eV per atom and volumes by 2% on average. Its competing phases and elements may have used any of our builds. Put on one zero, their energies agreed within 0.13 meV per atom in nine of ten, but about one magnetic run in fifty ended in another state."}, "notes": ["A learned potential took the relaxation's first steps, and DFT finished it. No distortion of lower symmetry was looked for, except any that an order of spins or orbitals brings, so the crystal may be unstable against one.", "The hull is built from a list of measured and predicted phases of these elements, in the same method. Most of those were relaxed by a learned potential and then loosely by DFT, which in a few left the potential's cell as it was.", "In our tests the cohesive energies of 22 transition metals missed by 0.4 eV per atom on average, and a compound carries its elements' errors in proportion.", "The states at the Fermi level are averaged over about 0.1 eV.", "A label such as Co1 counts that element's sites, in the structure's order.", "Our list of phases has no other structure of this formula, so none was compared.", "r²SCAN puts the magnetic metals Cr, Fe and Co too low in energy beside many of their compounds, so one that has been made can seem unstable, most of all where that element is among its competing phases. In our tests, the formation energies of CoSb, Co₂P, Zr₂Co, HfCo₂, FeGe, FeSi and Cr₃Si lay about 0.1 to 0.2 eV per atom above measured ones, but those of Pt's alloys with Cr or Fe (CrPt₃, FePt, FePt₃ and Fe₃Pt) lay about as far below.", "r²SCAN can give a metal moments that are too large, or that the real one lacks, and can choose the wrong order."], "values": {"formation_energy_eV_per_atom": -0.494, "energy_above_hull_meV_per_atom": 98, "cohesive_energy_eV_per_atom": 5.07, "band_gap_eV": 0.0, "states_at_fermi_level_per_eV_per_atom": 0.21, "unenhanced_sommerfeld_coefficient_mJ_per_K2_per_mol_of_atoms": 0.49, "density_g_per_cm3": 6.06, "volume_Å3_per_atom": 13.39, "magnetic_order": "ferromagnetic", "kind_of_order_is_decided_in_this_method": true, "net_moment_μB_per_formula_unit": 3.0, "dimensions_of_bonding": 3, "is_polar": false, "nearest_neighbours_Å": {"Co–Si": 2.26, "Ti–Co": 2.55, "Sc–Si": 2.64}, "neighbours": {"Sc": "3 Si (1 at 2.64 and 2 at 2.82 Å), 10 Co (2 at 2.76 and 8 at 2.91 Å), 2 Sc at 3.10 Å and 2 Ti at 3.44 Å", "Ti": "8 Co at 2.55 Å, 2 Ti at 3.10 Å and 4 Sc at 3.44 Å", "Co1": "4 Si at 2.26 Å, 4 Sc at 2.76 Å and 4 Co at 2.78 Å", "Co2": "2 Si at 2.26 Å (86° apart), 2 Ti at 2.55 Å, 3 Co (1 at 2.78 and 2 at 2.86 Å) and 4 Sc at 2.91 Å", "Si": "6 Co at 2.26 Å and 3 Sc (1 at 2.64 and 2 at 2.82 Å)"}, "shortest_distances_of_other_pairs_Å": {"Si–Si": 3.1, "Ti–Si": 3.67}, "lowest_mixture_of_other_formulas": [{"formula": "Co2TiSi", "space_group": "Fm-3m", "share_of_atoms": 0.4, "formation_energy_eV_per_atom": -0.685, "structure_is_from": "the Materials Project"}, {"formula": "ScCo2", "space_group": "Fd-3m", "share_of_atoms": 0.3, "formation_energy_eV_per_atom": -0.275, "structure_is_from": "the Materials Project"}, {"formula": "ScCoSi", "space_group": "Pnma", "share_of_atoms": 0.3, "formation_energy_eV_per_atom": -0.785, "structure_is_from": "the Materials Project"}], "energy_above_that_mixture_meV_per_atom": 98}, "structure": {"cell": {"a": 9.293, "c": 3.101}, "sites": [["Sc", "4g", 0.1737, 0.6737, 0], ["Ti", "2a", 0, 0, 0], ["Co", "2c", 0, 0.5, 0.5], ["Co", "8j", 0.0636, 0.2082, 0.5], ["Si", "4g", 0.3746, 0.8746, 0]], "relaxed_in": "r²SCAN", "before_relaxation": {"source": "a calculated one from the Alexandria database", "space_group": "P4/mbm", "cell": {"a": 9.001, "c": 3.297}, "sites": [["Sc", "4g", 0.1743, 0.6743, 0], ["Ti", "2a", 0, 0, 0], ["Co", "2c", 0, 0.5, 0.5], ["Co", "8j", 0.067, 0.2105, 0.5], ["Si", "4g", 0.3774, 0.8774, 0]]}}, "notes_on_the_results": {"notes": ["The formation energy is relative to hcp Sc (ferromagnetic in r²SCAN, unlike the real metal; the moments lower that metal by about 40 meV per Sc atom), ω-Ti (lower in r²SCAN than its usual form), ferromagnetic fcc Co (lower in r²SCAN than its usual form) and diamond Si.", "Its electrons could fill whole bands, but these overlap the next by at least 1.40 eV."]}, "run_times": {"relaxation_and_ground_state": ["The learned potential PET-OMat, first guess at the structure, which DFT may not use (20 atoms): 11 s on 4 vCPUs (AMD EPYC).", "r²SCAN single point, 3 runs (20 atoms): from 22 s (162 k-points, light settings) to 41 s (32 k-points, spin-polarised) on 4 vCPUs (Intel Xeon), summing to 1.7 min.", "r²SCAN single point, 18 runs (spin-polarised): from 13 s (20 atoms, 162 k-points, light settings) to 5.5 min (80 atoms, 100 k-points) on 16 vCPUs, summing to 17 min.", "r²SCAN relaxation, 7 runs (spin-polarised): from 40 s (20 atoms, 144 k-points, 7 steps) to 3.7 min (80 atoms, 36 k-points, 5 steps) on 16 vCPUs, summing to 12 min.", "r²SCAN single point (20 atoms, 162 k-points, spin-polarised, light settings): 60 s on 16 vCPUs (Intel Xeon).", "r²SCAN single point with band energies, 3 runs (20 atoms, 400 k-points, spin-polarised): from 32 s (bands at 20 k-points) to 58 s (bands at 114 k-points) on 16 vCPUs (Intel Xeon), summing to 2.0 min.", "Together these used 8.7 vCPU-hours."]}}